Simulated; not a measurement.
{"formula": "Rb2KNp2O7", "space_group": "P-1", "property": "Mössbauer parameters", "of": {"nucleus": "237Np"}, "method": {"name": "r²SCAN", "program": "dft", "known_error": "In our tests its isomer shifts missed 6 measured ones by 6 mm/s on average, of a range of 92."}, "notes": ["The parameters are for atoms at rest. They are calculated with harder PAW data than usual. Velocities are for the γ ray of 59.54 keV. They are calculated without the U, on the structure and in the magnetic order that r²SCAN+U gave. The coupling is eQVzz, for the ground level's tabulated quadrupole moment Q of +3886 mb (Stone, IAEA, INDC(NDS)-0833, 2021). A site's number counts its element's sites in the structure's order.", "The isomer shift is against NpAl₂, from the density at the nucleus by a straight line that is fitted to the measured shifts of 6 sites. So few sites, of which only one is in a metal, make the known error itself unsure. The one of Np(VI) was missed by 16 mm/s when it was left out of the fit. We haven't compared this nucleus's calculated couplings with measured ones.", "Spin–orbit coupling is left out, which can move the gradients at and beside Np. In our tests it moved some heavy elements' by next to nothing, and Bi's in Bi₂Se₃ by over half.", "The gradients are those of the magnetic state, whose order, uneven filling of the orbitals or slight distortion can give a site a gradient or an asymmetry that the structure's symmetry forbids.", "The line was fitted to shifts from −57 to +35 mm/s, so one outside that range may be further off.", "The remaining notes are on the crystal's structure and ground state.", "The ground state's moments on neptunium are the spins alone, without the orbital moments that spin–orbit coupling brings. The real moments on neptunium, and their order, may be quite different, or they may vanish.", "With spin–orbit coupling a gap in r²SCAN+U is usually too narrow, so it needn't be nearer the real one than the gap without.", "r²SCAN+U can choose the wrong magnetic order, or give one to a crystal that really has none.", "With a U, an order of the f orbitals can distort a crystal far more than it really does."], "caution": "The crystal's structure or ground state is in some doubt; see the notes after the results.", "values": {"sites": {"Np1": {"isomer_shift_mm_per_s": -34, "quadrupole_coupling_mm_per_s": null}, "Np2": {"isomer_shift_mm_per_s": -58, "quadrupole_coupling_mm_per_s": null}}, "mean_isomer_shift_mm_per_s": -46}, "structure": {"cell": {"a": 6.109, "b": 6.112, "c": 11.646, "alpha": 89.85, "beta": 74.95, "gamma": 89.97}, "sites": [["Rb", "2i", 0.0597, 0.25, 0.38], ["Rb", "2i", 0.4405, 0.2495, 0.6192], ["K", "2i", 0.2505, 0.2505, 1], ["Np", "2i", 0.1558, 0.7503, 0.1878], ["Np", "2i", 0.3454, 0.7495, 0.8102], ["O", "2i", 0.0678, 0.7529, 0.3584], ["O", "2i", 0.1026, 0.9892, 0.8154], ["O", "2i", 0.1042, 0.511, 0.8155], ["O", "2i", 0.2471, 0.7484, 0.009], ["O", "2i", 0.417, 0.4903, 0.1845], ["O", "2i", 0.4184, 0.0125, 0.1845], ["O", "2i", 0.4327, 0.7496, 0.635]], "relaxed_in": "r²SCAN+U (U = 1 eV on Np)", "starting_structure": "a calculated one from the Alexandria database"}, "ground_state": {"method": "r²SCAN+U", "program": "dft", "energy_above_hull_meV_per_atom": 31, "magnetic_order": "antiferromagnetic"}, "notes_on_the_results": {"notes": ["At Np1 the calculation gives a quadrupole coupling eQVzz of +46.91 mm/s, from Vzz = +24.0 towards a neighbouring O and η = 0.13, with Vzz in 10²¹ V/m².", "At Np2 the calculation gives a quadrupole coupling eQVzz of +26.51 mm/s, from Vzz = +13.5 towards a neighbouring O and η = 0.15, with Vzz in 10²¹ V/m².", "No quadrupole coupling is given as a value, since the f shell may be partly filled, and this calculation can't be relied on for which of its orbitals are filled.", "No hyperfine field is given, since at Np it usually comes mostly from the 5f electrons' orbital moment, which needs spin–orbit coupling.", "The remaining notes are on the crystal's structure and ground state.", "The crystal's structure is within 0.1 Å of space group Cmcm.", "The crystal's relaxation began in space group I4/mmm with 12 atoms in the primitive cell, and didn't keep that symmetry.", "The electrons with a U may settle in several states, and this is the lowest that a search found in this cell."]}, "run_times": {"this_property": ["r²SCAN single point, 2 runs (24 atoms, spin-polarised): 64 s (24 k-points) and 3.3 min (96 k-points) on 16 vCPUs (Intel Xeon).", "r²SCAN single point with electric field gradients (24 atoms, 96 k-points, spin-polarised, 800 eV cutoff): 12 min on 16 vCPUs (Intel Xeon).", "Together these used 4.4 vCPU-hours."]}}